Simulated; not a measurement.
{"formula": "Ta2Nb5Mo4", "space_group": "C2/m", "property": "orbital make-up of the electronic states", "method": {"name": "r²SCAN, with Löwdin's projections of the states", "program": "our DFT code", "known_error": "In our tests on 61 crystals, our DFT code and VASP agreed within 0.05 eV on a centre and 1 point on a share nine times in ten, but another choice of orbitals often changes a share by 10 to 60% of itself, and typically moves a centre by 0.1 eV, or by 0.3 for an early metal's d and 0.7 for a metal's p."}, "notes": ["Our DFT code projects the states on free atoms' orbitals, made orthogonal by Löwdin's method, and our own script averages over energy, so counts and shares are approximate.", "A shell's centre is the mean energy of the middle 80% of its filled states, over all its element's atoms, and its marks are the means around their 10% and 90% points. Its count includes its share of the bonds, so a formally empty shell has one too.", "Energies are from the Fermi level, and states are counted down to −17 eV. A shell may have gaps between its marks, so its centre is a mean and needn't be a level. Weight in a distant band can pull a mark far out, and the centre too.", "Densities of states are of both spins, and are converged to about 5%, except beside narrow peaks and in dips. Those at the Fermi level are averaged over about 0.1 eV, so beside a steep edge they take in its tail.", "The rest of the states lies in shells that aren't named, such as most elements' outer s, or in no orbital, as between the atoms. Most metals' empty p shells aren't projected on, so their neighbours' counts and shares take in part of that weight.", "These states are calculated without spin–orbit coupling, which would split Ta 5d."], "values": {"filled_shells": {"Ta 5d": {"electrons_per_atom": 3.9, "centre_eV": -2.0, "lower_mark_eV": -3.7, "upper_mark_eV": -0.5}, "Nb 4d": {"electrons_per_atom": 4.2, "centre_eV": -1.89, "lower_mark_eV": -3.6, "upper_mark_eV": -0.4}, "Mo 4d": {"electrons_per_atom": 5.3, "centre_eV": -1.93, "lower_mark_eV": -3.7, "upper_mark_eV": -0.5}}, "states_at_the_fermi_level_per_eV_per_atom": 0.79, "mean_states_per_eV_per_atom_in_ranges_from_the_fermi_level": {"−1.5 to 0 eV": 1.29, "−0.3 to 0 eV": 0.99, "0 to 0.3 eV": 0.64, "0 to 1.5 eV": 0.48}, "shares_at_the_fermi_level_percent": {"Nb 4d": 41, "Mo 4d": 29, "Ta 5d": 12, "the rest": 17}, "states_at_the_fermi_level_per_eV_per_atom_of_its_element": {"Ta 5d": 0.53, "Nb 4d": 0.72, "Mo 4d": 0.64}}, "structure": {"cell": {"a": 16.514, "b": 3.232, "c": 7.291, "beta": 105.86}, "sites": [["Ta", "4i", 0.0876, 0, 0.4505], ["Nb", "2a", 0, 0, 0], ["Nb", "4i", 0.1773, 0, 0.9084], ["Nb", "4i", 0.268, 0, 0.3576], ["Mo", "4i", 0.364, 0, 0.8176], ["Mo", "4i", 0.4539, 0, 0.2727]], "relaxed_in": "r²SCAN", "starting_structure": "a calculated one from the Alexandria database"}, "ground_state": {"method": "r²SCAN", "program": "our DFT code", "energy_above_hull_meV_per_atom": 0, "magnetic_order": "none"}, "notes_on_the_results": {"notes": ["Within 1.5 eV of the Fermi level the density of states, per eV and atom and averaged over about 0.1 eV, is highest (1.75) at −0.65 eV. It stays above half of that from −2.23 to −0.08 eV, which reaches beyond those 1.5 eV. Within 1.5 eV of the Fermi level it is lowest (0.38) at +0.80 eV."]}, "run_times": {"this_property": ["Our DFT code, r²SCAN single point with density of states (11 atoms, 605 k-points, 4,410-point k-mesh for the density of states): 2.0 min on 16 vCPUs (AMD EPYC)."]}}